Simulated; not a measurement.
{"formula": "RbCdCl3", "space_group": "Pnma", "property": "point defect", "of": {"defect": "interstitial Cd"}, "method": {"name": "HSE06 supercell at one k-point, with the atoms held where r²SCAN+rVV10 left them after a search in PBEsol, and corrected for its size", "program": "VASP 6.6.1, with our DFT code for the band gap and the permittivities, and pydefect 0.10.1 for the correction"}, "notes": ["Charges from +2 to 0 were calculated, in a supercell of 60 atoms whose images lie 9.7 Å apart. There, at one mean-value k-point, away from Γ, VASP relaxed seven defect structures with PBEsol, and then, with r²SCAN+rVV10, the best at each charge that the defect held. A relaxation stops, often at its first step in the second functional, once it is predicted to gain under 4 meV more in the first or 8 meV in the second, and that gain is counted. One that runs out of steps may have up to 50 meV left. The size correction (after Kumagai and Oba) uses a static permittivity of 5.5 to 7.6 by axis.", "Only its likeliest places were calculated, so a lower one may have been missed. Only the nearest neighbours are listed, so longer bonds may be left out.", "The remaining notes are on the crystal's structure and ground state.", "The gap of a halide in r²SCAN+rVV10 is typically 25 to 35% too narrow, by our tests."], "caution": "Some of these results are doubtful; see the notes after them.", "values": {"host_band_gap_eV": 5.12, "stable_charges": [2, 0], "further_charges_may_be_stable": true, "transition_levels": [{"charges": "+2/0", "above_valence_band_eV": 3.22, "below_conduction_band_eV": 1.9}]}, "structure": {"cell": {"a": 8.882, "b": 4.017, "c": 14.893}, "sites": [["Rb", "4c", 0.0745, 0.25, 0.1736], ["Cd", "4c", 0.334, 0.25, 0.9434], ["Cl", "4c", 0.2125, 0.25, 0.7909], ["Cl", "4c", 0.331, 0.25, 0.5043], ["Cl", "4c", 0.4737, 0.25, 0.1012]], "relaxed_in": "r²SCAN+rVV10", "starting_structure": "a measured one from the Crystallography Open Database"}, "ground_state": {"method": "r²SCAN+rVV10", "program": "our DFT code", "energy_above_hull_meV_per_atom": 0, "magnetic_order": "none"}, "notes_on_the_results": {"notes": ["VASP then ran HSE06 on three of the defect's structures and on the perfect cell, with the atoms held. Those are the states that were stable in r²SCAN or might become so, and the hybrid hasn't tested any other charge. The valence-band top is the perfect cell's highest level, moved by r²SCAN's step from its k-point to the true top, and the gap of 5.1 eV is HSE06's by our DFT code.", "As the Fermi level rises through the gap, the defect's charge goes from +2 to 0. (+2/0) lies 3.22 eV above the valence-band top and 1.90 eV below the conduction-band bottom. It takes more than one electron at once (negative U), and there the charge +1 lies 0.15 eV higher. No negative state was found to be stable in the gap.", "Counting from the valence-band top, the study from r²SCAN+rVV10's energies, in the same gap, has (+2/0) at 3.13 eV.", "At a charge of +2, it has 5 Cl at 2.49 to 2.77 Å, and one Cd atom has moved 0.8 Å away from it. At a charge of 0, it has 1 Cd at 2.59 Å and 4 Cl at 2.68 to 2.78 Å, and 3 Cl atoms have moved 0.7 to 0.9 Å away from it.", "No run was made at a negative charge, since the search stops where PBEsol shows no level of the defect's own for more electrons, so such a state isn't ruled out.", "HSE06 often makes so wide a gap too narrow, by a few tenths of an eV or, in the widest, by over 2 eV, so levels may lie further from one edge or both than is given, and one just inside the true gap may be missed.", "The remaining notes are on the crystal's structure and ground state.", "Learned potentials relaxed some other structures of this formula and put them higher, and DFT didn't calculate them, so one may still be lower."], "on_the_method": {"known_error": "This sort of defect wasn't checked systematically, but donors' levels deeper than 0.1 eV were 0.3 eV from measured ones on average, and anion vacancies' 0.5 eV."}}, "run_times": {"this_property": ["Our DFT code, r²SCAN single point, 2 runs (20 atoms): 18 s (20 k-points) and 30 s (84 k-points) on 4 vCPUs (AMD EPYC).", "Our DFT code, r²SCAN single point with band energies, 2 runs (20 atoms, 20 k-points): 10 s (bands at 22 k-points) and 18 s (bands at 61 k-points) on 16 vCPUs (AMD EPYC).", "Our DFT code, HSE06 single point with band energies (20 atoms, 18 k-points, bands at 2 k-points): 2.5 min on 16 vCPUs (AMD EPYC).", "Our DFT code, r²SCAN single point with band energies (20 atoms, 32 k-points, bands at 4 k-points): 23 s on 4 vCPUs (AMD EPYC).", "Our DFT code, r²SCAN DFPT Γ-point phonons, permittivity and Born charges with their ground state (20 atoms, 20 k-points, further k-points of its own for the field's response): 61 s on 16 vCPUs (AMD EPYC).", "pydefect, finite-size charge corrections, 9 runs: 2 to 3 s each on 4 vCPUs (AMD EPYC), summing to 21 s.", "Its runs, timed or not, include those on the perfect crystal, and the semilocal search for the defect's structures."]}}